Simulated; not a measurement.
{"formula": "Ba2Rh4SnSb3", "space_group": "P-4m2", "property": "electric field gradients and quadrupole couplings", "method": {"name": "r²SCAN", "program": "dft", "known_error": "In our tests on 74 crystals, none a known magnet or with a U, 83 quadrupole couplings lay typically 10% from the measured ones, but small ones can be far off, and in four salts with nearly degenerate d orbitals Fe's Mössbauer splittings were mostly 1.6 to 3 times too large."}, "notes": ["The gradients are for atoms at rest. Vzz is the tensor's principal value of largest size. A coupling is the size of eQVzz/h, for the isotope's tabulated quadrupole moment Q (Stone, IAEA, INDC(NDS)-0833, 2021). A site's number counts its element's sites in the structure's order.", "Spin–orbit coupling is left out, which can move the gradients at and beside Sn and Sb. In our tests it moved some heavy elements' by next to nothing, and Bi's in Bi₂Se₃ by over half.", "The gradients are those of the magnetic state, whose order, uneven filling of the orbitals or slight distortion can give a site a gradient or an asymmetry that the structure's symmetry forbids. Where it makes a site's atoms differ, the largest is given. An NQR line leaves out the hyperfine field of that order, which would split it.", "The remaining notes are on the crystal's structure and ground state.", "The magnetic orders were compared without spin–orbit coupling, which is strong on Rh, and can change which is lowest."], "caution": "Some of these results are doubtful; see the notes after them.", "values": {"sites": {"Ba": {"Vzz_1e21_V_per_m2": 2.29, "asymmetry": 0.44, "isotope": "137Ba", "quadrupole_coupling_size_MHz": 13.0, "highest_NQR_line_MHz": 6.73}, "Rh1": {"Vzz_1e21_V_per_m2": -2.16, "asymmetry": 0.0}, "Rh2": {"Vzz_1e21_V_per_m2": -1.26, "asymmetry": 0.0}, "Rh3": {"Vzz_1e21_V_per_m2": 4.93, "asymmetry": 0.32}, "Sn": {"Vzz_1e21_V_per_m2": -13.8, "asymmetry": 0.0}, "Sb1": {"Vzz_1e21_V_per_m2": -16.8, "asymmetry": 0.0, "Vzz_axis": "along c", "isotope": "121Sb", "quadrupole_coupling_size_MHz": 220, "highest_NQR_line_MHz": 66.1}, "Sb2": {"Vzz_1e21_V_per_m2": -2.69, "asymmetry": 0.37, "Vzz_axis": "along c (towards a neighbouring Rh)", "isotope": "121Sb", "quadrupole_coupling_size_MHz": 35.3, "highest_NQR_line_MHz": 10.3}}}, "structure": {"cell": {"a": 4.638, "c": 10.768}, "sites": [["Ba", "2g", 0, 0.5, 0.249], ["Rh", "1a", 0, 0, 0], ["Rh", "1b", 0.5, 0.5, 0], ["Rh", "2g", 0, 0.5, 0.6251], ["Sn", "1c", 0.5, 0.5, 0.5], ["Sb", "1d", 0, 0, 0.5], ["Sb", "2g", 0, 0.5, 0.8759]], "relaxed_in": "r²SCAN", "starting_structure": "a calculated one from the Alexandria database"}, "ground_state": {"method": "r²SCAN", "program": "dft", "energy_above_hull_meV_per_atom": 31, "magnetic_order": "antiferromagnetic", "kind_of_order_is_decided_in_this_method": false}, "notes_on_the_results": {"notes": ["By Löwdin's projections, Sb1's p orbital along the axis of Vzz holds 1.22 electrons, and the two across it 1.04 each on average; Sb2's p orbital along the axis of Vzz holds 1.13 electrons, and the two across it 1.11 each on average. These counts move charge from anions to cations, so they compare only between sites with like neighbours, and to about 0.03 electron. In our tests an imbalance of under 0.2 electron followed the gradient poorly.", "At Ba, Rh1, Rh2, Rh3 and Sn, a coarser mesh of k-points may change the gradient by up to a quarter, or by 0.04 × 10²¹ V/m² where it is small.", "The remaining notes are on the crystal's structure and ground state.", "The magnetic order is undecided, since the lowest states are too close to rank with confidence. DFT often gives a metal weak moments that the real one lacks, so this one's may not be real."]}, "run_times": {"this_property": ["r²SCAN single point with electric field gradients, 2 runs (20 atoms, spin-polarised): 76 s (256 k-points) and 1.9 min (392 k-points) on 16 vCPUs (AMD EPYC).", "r²SCAN single point (20 atoms, 256 k-points, spin-polarised): 1.7 min on 16 vCPUs (AMD EPYC).", "Together these used 78 vCPU-minutes."]}}